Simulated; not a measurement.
{"formula": "Ba2TiO4", "space_group": "P2_1/c", "property": "a calculation that gave no result", "of": {"calculation": "a search for hops in a learned potential", "settings": {"ion": "O", "by": "interstitial"}}, "method": {"name": "a search for hops in a learned potential, for the crystal as relaxed in r²SCAN", "program": "UPET 0.3.1, and the DFT code"}, "notes": ["The remaining notes are on the crystal's structure and ground state.", "In a wide-gap oxide of Ti, V, Nb, Ta, Mo or W, the gap in r²SCAN is typically 0 to 15% below the measured edge of absorption, by our tests."], "structure": {"cell": {"a": 6.148, "b": 7.682, "c": 11.873, "beta": 117.45}, "sites": [["Ba", "4e", 0.0251, -0.0011, 0.3007], ["Ba", "4e", 0.3069, 0.1594, 0.0743], ["Ti", "4e", 0.3434, 0.72, 0.0828], ["O", "4e", 0.1424, 0.6755, 0.6375], ["O", "4e", 0.2591, 0.6813, 0.4281], ["O", "4e", 0.2791, 0.0091, 0.5655], ["O", "4e", 0.3336, 0.2397, 0.8116]], "relaxed_in": "r²SCAN", "starting_structure": "a measured one from the Crystallography Open Database"}, "ground_state": {"method": "r²SCAN", "program": "dft", "energy_above_hull_meV_per_atom": 0, "magnetic_order": "none"}, "notes_on_the_results": {"notes": ["No barrier is given for interstitial O, since the search in the learned potential failed to reach the saddle of a hop that may decide the barrier, and a second search, in PET-OMat, gave no sound path either. So DFT had no sound path to calculate. The search ran in the learned potential PET-MAD, in a supercell of 56 atoms that repeats every 9.8 Å, with the crystal's lattice held. The interstitial and its saddles were then relaxed again in a cell of 224 atoms (15.7 Å), whose energies are given. The potential has no notion of charge. The interstitial can rest in several forms. Form A is a pair of O atoms 1.48 Å apart that share one O3 site. Form B, which is 0.02 eV higher, is at (0.46, 0.49, 0.16), with 1 Ti at 2.00 Å and 1 O at 1.48 Å. Form C, which is 0.05 eV higher, is at (0.43, 0.48, 0.04), with 1 Ti at 2.05 Å and 1 O at 1.48 Å. Form D, which is 0.06 eV higher, is at (0.37, 0.37, 0.36), with 1 Ti at 2.01 Å and 1 O at 1.47 Å. Form E, which is 0.07 eV higher, is at (0.68, 0.36, 0.29), with 1 Ti at 1.99 Å and 1 O at 1.47 Å. Form H, which is 0.20 eV higher, is at (0.88, 0.20, 0.10), with 1 Ti at 2.06 Å and 1 O at 1.46 Å. Form F is 0.11 eV higher and G is 0.16 eV higher. Energies are counted from the interstitial's lowest form. The interstitial's lowest hops are one from form A to form C, of 0.91 Å, with its saddle at 0.08 eV; one from form A to form B, of 0.95 Å, at 0.15 eV; one from form A to form A, in which 3 atoms move, but not in step, by 1.84, 0.91 and 0.91 Å, at 0.76 eV; one from form A to form D, in which 3 atoms move together, by 2.76, 0.96 and 0.91 Å, at 0.84 eV in the smaller cell; one from form A to form G, in which 3 atoms move together, by 2.73, 1.06 and 0.95 Å, at 0.84 eV in the smaller cell. A saddle that is given only for the smaller cell couldn't be followed into the larger. Of 80 candidate hops, 32 were followed to a saddle. The search dropped 8 of the 80 beforehand, for lying over about 5 eV halfway or for sliding to another resting place. As the potential relaxes them, without DFT, the hops that it followed to a saddle cross the crystal in the bc plane at 1.13 eV, which fails a check and may be far off. That figure doesn't count as a value. Halfway along, and roughly relaxed by the potential in the smaller cell, one hop whose saddle wasn't reached lies at 0.29 eV. The search broke down there, so that is no result. Its band had its highest image at 1.36 eV when given up, which is no result either. The search was then repeated with PET-OMat as the potential. As the potential relaxes them, without DFT, the hops that it followed to a saddle cross the crystal along b at 0.41 eV, which fails a check and may be far off. That figure doesn't count as a value. Halfway along, and roughly relaxed by the potential in the smaller cell, one hop whose saddle wasn't reached lies at 0.28 eV. The search broke down there, so that is no result. Its band had its highest image at 10.41 eV when given up, which is no result either. Every barrier, place, length and energy here, but the perfect crystal's, comes from structures that the learned potential relaxed and DFT didn't. Fixed settings of the search for hops, unless a run says otherwise: BFGS relaxes the defect's forms to 0.015 eV/Å or for 150 steps, whichever comes first. Each hop is first relaxed halfway along, in up to 5 of the roomiest ways past the atoms in between. Only hops that may bear on a barrier, and a few more, get a band, by one of those ways. Another way gets one only if its middle lies below that band's top, so a lower way can be missed. A band starts with 5 to 9 images between its ends, and has springs of 1 eV/Å² and the improved tangent. FIRE moves it to 0.3 eV/Å or for 25 steps, and then, with its top image climbing and looser limits for the others, to 0.04 eV/Å or for 80 steps. A band that passes a resting place is split there. A top image that hasn't settled is then moved on its own, by BFGS. A hop is given up if its ends relax to other places, if over 0.12 eV/Å is left on its top image, or if an atom jumps over 2.2 Å between images. In a larger cell BFGS relaxes each form and saddle to 0.01 eV/Å or for 110 steps, with a saddle kept from moving along its unstable mode, or along its band if none is found. It counts as lost there if its fastest atom's distance to one of its 4 nearest neighbours changes by over 0.3 Å. Any band still running 120 minutes into the search is stopped, and so is any relaxation at 180 minutes. Fixed settings of the denser bands in PET-MAD: up to 12 hops that still have no saddle, and may decide the easiest path or the barrier that was asked for, get such bands from two starts, and keep the lower. Those have 7 to 35 images between their ends, whatever number the run has set, and springs of 5 eV/Å². FIRE moves them whole for up to 250 steps, and only then do their top images climb, by BFGS. They are given up 220 minutes into the search, and in this potential the search's other two limits on time are 180 minutes longer than usual. Within one search, any second potential only recalculates the energies, with no atom moved, and its figures aren't given here."]}, "run_times": {"this_calculation": ["The learned potential PET-MAD, relaxations and nudged elastic bands for an interstitial's hops, then single points of the smaller cell in PET-OMat (57 atoms, at least 32 paths, minima and saddles relaxed again with 225 atoms): 4.4 h on 16 vCPUs (AMD EPYC).", "The learned potential PET-OMat, relaxations and nudged elastic bands for an interstitial's hops, then single points of the smaller cell in PET-MAD (57 atoms, at least 48 paths, minima and saddles relaxed again with 225 atoms): 4.7 h on 16 vCPUs (AMD EPYC).", "Together these used 146 vCPU-hours."]}}